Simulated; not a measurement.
{"material": "amorphous Zn₀.₈La₀.₂O₁.₁ on monolayer MoSe₂", "family": "amorphous insulators on monolayer channels", "design": {"channel": "MoSe2", "host": "Zn", "guest": "La", "share": 0.2, "nitrogen": 0}, "what": "one periodic stack of amorphous Zn₀.₈La₀.₂O₁.₁ and monolayer MoSe₂, with two interfaces", "formula": "La14Mo12Zn56H8O81Se24", "method": "A stack is periodic, with one perfect trigonal prismatic sheet of 12 formula units between the two faces of a film of the insulator. The film was melted and quenched alone by the learned potential PET-MAD, with every mass set to 25 u, and four hydrogens on each face, which extra anions balance (two H₂O in an oxide). Restraints kept it within 21 Å, the anions apart, and each hydrogen on an anion near its face. That potential, with D3's dispersion, laid the sheet on the film and set the stack's height. Then r²SCAN+rVV10 relaxed its atoms for up to about eight steps at Γ, and r²SCAN at one other k-point lined up the sheet and the film's middle by the potentials at their atoms. The insulator's edges are medians over 6 cells of the glass alone, which PET-MAD quenched and r²SCAN relaxed. They are from PBE0 with 1/ε∞ of exact exchange, in one snapshot of PET-MAD's zero-point and 300 K vibrations. The sheet is cut from the 2H crystal, as r²SCAN+rVV10 relaxes that. Its edges are the free sheet's in HSE06, each moved as spin–orbit coupling moves r²SCAN's. The code is our DFT code, but for the crystal, the spin–orbit shifts and the glass's ε∞, which are VASP's.", "check_against_measurements": {"summary": "This method failed its check, against 20 barriers for holes by photoemission on MoS₂ and WS₂ of one or more layers. A change of insulator was 1.31 eV off (root mean square), where 0.5 was allowed and predicting no change gives 1.28. The values were 1.0 eV off, and the worst, one each of TiO₂ and ZnO, 2.5 eV. Three changes of channel on silica were 0.95 eV off, against 0.57. Six conduction edges by internal photoemission were from 0.4 eV too low to 1.4 eV too high. These figures are from before hydrogen was tethered to the anions in the melt. The channel's gap, which the barrier for electrons subtracts, is unchecked, as are the density, the permittivity and the bonds.", "properties": {}}, "caveats": ["The barriers rest on the dipoles of the film's faces, which the potential and the assumed amount of hydrogen set, and the standard errors leave that out. The potential feels no long-range field, and nothing keeps a film unpolarised. So a stack's barriers are for the film's middle, between faces whose own can differ by 2 eV. An insulator that is grown on a sheet may meet it quite differently, and its screening of the sheet's gap isn't included.", "A stack has a gap if r²SCAN gives it over 0.3 eV at its one k-point. The others are averaged in, and the mean is unsound if they are the majority.", "By our own rule, a cell is partly crystallised if its cations' strongest Bragg peak is over half a perfect crystal's. Glassy ones have 0.15 to 0.4 of it, and some lie between.", "The hybrid's gaps of these glasses can miss those of real films by about 2 eV either way. Silica's is 9.9 eV against a measured 8.9 (Afanas'ev and Stesmans, 2000).", "The quick quench leaves defects in some films, such as molecules of water, or silicon with under four anions."], "this_stack": {"electron_barrier_ev": 0.57, "hole_barrier_ev": 1.267, "r2scan_gap_at_one_k_point_ev": 1.603}, "mean_of_all_stacks": {"electron_barrier_ev": 1.01, "hole_barrier_ev": 0.829, "percent_with_a_gap": 100.0}, "partly_crystallised": false, "strongest_bragg_peak_of_the_cations": 0.189, "closest_pair_across_without_hydrogen": {"atoms": "Se–O", "angstrom": 2.86}, "hydrogens_on_no_anion": 0, "oxygens_with_two_or_more_hydrogens": 0, "quench_ps": 16.2, "structure_from_learned_potential": {"lattice_angstrom": [[11.46, 0.0, 0.0], [-5.73, 9.924, 0.0], [0.0, 0.0, 26.67]], "sites_fractional": [["Mo", 0.1845, 0.6729, 0.0647], ["Se", 0.8498, 0.3401, 0.0025], ["Se", 0.8495, 0.3397, 0.1275], ["Mo", 0.3505, 0.0057, 0.0651], ["Se", 0.0168, 0.6719, 0.0034], ["Se", 0.0164, 0.6735, 0.1263], ["Mo", 0.1828, 0.173, 0.0642], ["Se", 0.8487, 0.8396, 0.0026], ["Se", 0.8504, 0.8406, 0.1246], ["Mo", 0.3486, 0.5064, 0.0641], ["Se", 0.017, 0.1744, 0.0021], ["Se", 0.0161, 0.1733, 0.1263], ["Mo", 0.5156, 0.8394, 0.0637], ["Se", 0.1823, 0.5057, 0.0022], ["Se", 0.1829, 0.5065, 0.127], ["Mo", 0.5172, 0.34, 0.0655], ["Se", 0.1859, 0.0076, 0.0025], ["Se", 0.1828, 0.0067, 0.1264], ["Mo", 0.6814, 0.6715, 0.0641], ["Se", 0.3511, 0.3396, 0.0029], ["Se", 0.3485, 0.3391, 0.1257], ["Mo", 0.8499, 0.008, 0.0637], ["Se", 0.5154, 0.6721, 0.0013], ["Se", 0.5151, 0.6732, 0.1254], ["Mo", 0.6846, 0.1739, 0.0649], ["Se", 0.3492, 0.8397, 0.0019], ["Se", 0.3508, 0.8392, 0.1268], ["Mo", 0.848, 0.5046, 0.0651], ["Se", 0.5177, 0.1737, 0.004], ["Se", 0.5174, 0.1724, 0.1272], ["Mo", 0.0178, 0.8409, 0.064], ["Se", 0.6812, 0.504, 0.003], ["Se", 0.6827, 0.5074, 0.1272], ["Mo", 0.0159, 0.34, 0.0648], ["Se", 0.683, 0.0073, 0.0016], ["Se", 0.6826, 0.0056, 0.1256], ["Zn", 0.0699, 0.0826, 0.6542], ["O", 0.3303, 0.958, 0.7862], ["O", 0.264, 0.2291, 0.5349], ["O", 0.0718, 0.3858, 0.2722], ["O", 0.517, 0.326, 0.4839], ["O", 0.7361, 0.7169, 0.6179], ["Zn", 0.2027, 0.6607, 0.3665], ["Zn", 0.481, 0.102, 0.7436], ["Zn", 0.8211, 0.1201, 0.6379], ["Zn", 0.9153, 0.9274, 0.4367], ["O", 0.1881, 0.4094, 0.7407], ["La", 0.2478, 0.9708, 0.3448], ["O", 0.9752, 0.6632, 0.7919], ["O", 0.6725, 0.2259, 0.5311], ["Zn", 0.2897, 0.5586, 0.4903], ["Zn", 0.9004, 0.9464, 0.7705], ["O", 0.193, 0.2445, 0.9028], ["Zn", 0.245, 0.3949, 0.8671], ["O", 0.0311, 0.0824, 0.4789], ["Zn", 0.8754, 0.6975, 0.6503], ["Zn", 0.2152, 0.6838, 0.5559], ["O", 0.6796, 0.9725, 0.5099], ["Zn", 0.1738, 0.2488, 0.7654], ["O", 0.2248, 0.5383, 0.8484], ["O", 0.4629, 0.5076, 0.5645], ["Zn", 0.4347, 0.8108, 0.2994], ["O", 0.243, 0.2974, 0.6502], ["O", 0.3522, 0.0792, 0.2439], ["O", 0.8317, 0.7666, 0.4877], ["O", 0.4602, 0.7161, 0.7718], ["Zn", 0.0559, 0.2535, 0.4478], ["O", 0.7785, 0.814, 0.8222], ["Zn", 0.2125, 0.8221, 0.4714], ["O", 0.7921, 0.5199, 0.562], ["O", 0.6611, 0.5579, 0.3834], ["O", 0.7701, 0.2601, 0.6324], ["O", 0.3805, 0.4238, 0.2435], ["La", 0.5581, 0.3259, 0.395], ["O", 0.3329, 0.3302, 0.8119], ["O", 0.8375, 0.6604, 0.9066], ["O", 0.316, 0.1714, 0.4065], ["O", 0.6652, 0.9413, 0.6205], ["O", 0.8833, 0.4196, 0.8533], ["O", 0.4834, 0.2675, 0.7305], ["O", 0.0259, 0.9283, 0.3828], ["Zn", 0.3755, 0.5509, 0.7269], ["O", 0.8372, 0.5127, 0.4545], ["Zn", 0.15, 0.6545, 0.6608], ["La", 0.1168, 0.8601, 0.7369], ["Zn", 0.6362, 0.8529, 0.8111], ["Zn", 0.4837, 0.1349, 0.4935], ["La", 0.9195, 0.6882, 0.3654], ["Zn", 0.2708, 0.4846, 0.2861], ["Zn", 0.507, 0.4152, 0.7834], ["Zn", 0.7528, 0.1303, 0.75], ["Zn", 0.3617, 0.2507, 0.2706], ["O", 0.6833, 0.6877, 0.2145], ["O", 0.9215, 0.3013, 0.4691], ["O", 0.7454, 0.9659, 0.753], ["Zn", 0.8543, 0.5784, 0.8483], ["O", 0.2439, 0.3991, 0.4537], ["O", 0.196, 0.6955, 0.732], ["Zn", 0.4768, 0.0031, 0.8402], ["O", 0.2593, 0.6526, 0.2911], ["O", 0.1682, 0.7883, 0.4039], ["La", 0.0394, 0.5755, 0.2632], ["Zn", 0.7268, 0.3294, 0.8012], ["O", 0.7931, 0.5256, 0.6907], ["Zn", 0.4049, 0.4102, 0.4958], ["O", 0.5143, 0.9723, 0.7083], ["O", 0.6931, 0.2119, 0.249], ["O", 0.1943, 0.5046, 0.5585], ["Zn", 0.7003, 0.4043, 0.5048], ["O", 0.5478, 0.9206, 0.2374], ["Zn", 0.5089, 0.0651, 0.2538], ["Zn", 0.7185, 0.3447, 0.2957], ["O", 0.0906, 0.7709, 0.304], ["Zn", 0.3809, 0.8247, 0.7492], ["Zn", 0.6038, 0.2338, 0.6041], ["La", 0.6148, 0.5621, 0.2933], ["O", 0.0253, 0.9909, 0.5895], ["La", 0.2094, 0.9394, 0.5902], ["O", 0.0447, 0.2166, 0.3758], ["O", 0.8159, 0.7879, 0.3165], ["O", 0.5298, 0.3454, 0.6224], ["O", 0.3555, 0.4334, 0.3413], ["La", 0.8092, 0.8958, 0.5554], ["O", 0.7226, 0.8562, 0.4167], ["O", 0.2903, 0.7822, 0.6158], ["O", 0.5489, 0.545, 0.7262], ["O", 0.5188, 0.8674, 0.8593], ["Zn", 0.3823, 0.6975, 0.8434], ["Zn", 0.642, 0.0983, 0.3616], ["Zn", 0.1027, 0.3431, 0.6733], ["Zn", 0.3391, 0.223, 0.6866], ["O", 0.4187, 0.0877, 0.8886], ["Zn", 0.7414, 0.0813, 0.2611], ["O", 0.5305, 0.3204, 0.3072], ["La", 0.6453, 0.7816, 0.6906], ["O", 0.8689, 0.8004, 0.72], ["O", 0.0932, 0.063, 0.7791], ["Zn", 0.9083, 0.6561, 0.5085], ["Zn", 0.6401, 0.5391, 0.5847], ["O", 0.3308, 0.7436, 0.496], ["Zn", 0.5985, 0.0147, 0.5619], ["La", 0.2386, 0.113, 0.8573], ["O", 0.5769, 0.0902, 0.4363], ["Zn", 0.2325, 0.2526, 0.3663], ["Zn", 0.8617, 0.8291, 0.8824], ["O", 0.7561, 0.0341, 0.3315], ["O", 0.0213, 0.505, 0.3627], ["O", 0.84, 0.9978, 0.2329], ["Zn", 0.6866, 0.8358, 0.3459], ["O", 0.4912, 0.602, 0.4629], ["O", 0.858, 0.3251, 0.7492], ["Zn", 0.079, 0.1644, 0.5493], ["Zn", 0.6, 0.4329, 0.6867], ["O", 0.7406, 0.2935, 0.3666], ["La", 0.9648, 0.0229, 0.3149], ["Zn", 0.8892, 0.4032, 0.4153], ["Zn", 0.4641, 0.9029, 0.643], ["Zn", 0.2221, 0.1139, 0.4702], ["Zn", 0.8569, 0.3994, 0.6829], ["Zn", 0.3847, 0.5358, 0.3994], ["O", 0.0373, 0.4617, 0.6505], ["O", 0.8271, 0.5352, 0.2907], ["Zn", 0.6333, 0.8172, 0.2326], ["O", 0.0608, 0.765, 0.6525], ["Zn", 0.8028, 0.627, 0.755], ["La", 0.518, 0.8497, 0.4421], ["La", 0.9353, 0.3784, 0.5629], ["Zn", 0.3502, 0.5593, 0.6031], ["O", 0.4186, 0.6524, 0.6628], ["O", 0.2965, 0.0047, 0.5001], ["Zn", 0.6749, 0.6674, 0.441], ["O", 0.6916, 0.4771, 0.8033], ["O", 0.468, 0.0439, 0.5946], ["O", 0.547, 0.7258, 0.3], ["Zn", 0.3614, 0.3221, 0.5932], ["O", 0.6212, 0.1409, 0.7971], ["O", 0.2115, 0.0398, 0.6736], ["O", 0.1959, 0.1356, 0.3053], ["O", 0.4656, 0.9856, 0.3296], ["La", 0.0667, 0.5119, 0.7841], ["O", 0.3744, 0.6962, 0.3881], ["O", 0.0904, 0.7397, 0.5315], ["Zn", 0.0246, 0.3452, 0.3395], ["Zn", 0.7447, 0.1501, 0.4759], ["O", 0.928, 0.1771, 0.5717], ["O", 0.9644, 0.1508, 0.6832], ["O", 0.0274, 0.9752, 0.9006], ["H", 0.7801, 0.7343, 0.2135], ["H", 0.3685, 0.4225, 0.2077], ["H", 0.8767, 0.0333, 0.2002], ["H", 0.2975, 0.0356, 0.2149], ["H", 0.9028, 0.6717, 0.9319], ["H", 0.8696, 0.3789, 0.8859], ["H", 0.4657, 0.1057, 0.9201], ["H", 0.0274, 0.0539, 0.914]]}, "structure_after_r2scan": {"lattice_angstrom": [[11.46, 0.0, 0.0], [-5.73, 9.924, 0.0], [0.0, 0.0, 26.67]], "sites_fractional": [["Mo", 0.2009, 0.6367, 0.0647], ["Se", 0.8656, 0.3036, 0.0032], ["Se", 0.8666, 0.3031, 0.1286], ["Mo", 0.3665, 0.9689, 0.0657], ["Se", 0.0317, 0.635, 0.0033], ["Se", 0.034, 0.6374, 0.1273], ["Mo", 0.2001, 0.1363, 0.065], ["Se", 0.865, 0.8057, 0.0041], ["Se", 0.868, 0.8036, 0.1271], ["Mo", 0.3647, 0.4683, 0.0639], ["Se", 0.0326, 0.1375, 0.0036], ["Se", 0.0347, 0.1387, 0.1276], ["Mo", 0.5314, 0.8023, 0.0645], ["Se", 0.1988, 0.4693, 0.0018], ["Se", 0.2005, 0.4707, 0.1273], ["Mo", 0.5336, 0.3036, 0.0664], ["Se", 0.2015, 0.9704, 0.0026], ["Se", 0.1991, 0.9692, 0.1273], ["Mo", 0.6991, 0.6362, 0.0655], ["Se", 0.3676, 0.3015, 0.0025], ["Se", 0.3654, 0.3029, 0.1271], ["Mo", 0.8663, 0.9711, 0.0659], ["Se", 0.5331, 0.6361, 0.0021], ["Se", 0.5296, 0.6341, 0.1263], ["Mo", 0.7008, 0.1367, 0.0658], ["Se", 0.3662, 0.8037, 0.0022], ["Se", 0.3662, 0.8021, 0.1279], ["Mo", 0.8645, 0.4687, 0.066], ["Se", 0.5345, 0.1372, 0.0046], ["Se", 0.534, 0.1357, 0.1283], ["Mo", 0.0338, 0.8046, 0.0646], ["Se", 0.6985, 0.4688, 0.0036], ["Se", 0.6992, 0.4709, 0.1289], ["Mo", 0.0331, 0.3047, 0.0653], ["Se", 0.7001, 0.9704, 0.0028], ["Se", 0.6969, 0.9674, 0.1271], ["Zn", 0.0688, 0.091, 0.6536], ["O", 0.3229, 0.9626, 0.7883], ["O", 0.2602, 0.2415, 0.5333], ["O", 0.0705, 0.4049, 0.2698], ["O", 0.5129, 0.3343, 0.4828], ["O", 0.7326, 0.7231, 0.618], ["Zn", 0.1998, 0.669, 0.3664], ["Zn", 0.4716, 0.1055, 0.7451], ["Zn", 0.8178, 0.1272, 0.6385], ["Zn", 0.9073, 0.9352, 0.4381], ["O", 0.1833, 0.4115, 0.7406], ["La", 0.2433, 0.98, 0.3502], ["O", 0.9699, 0.6659, 0.7914], ["O", 0.6651, 0.2314, 0.53], ["Zn", 0.2799, 0.5629, 0.49], ["Zn", 0.8946, 0.9507, 0.77], ["O", 0.1927, 0.2456, 0.9037], ["Zn", 0.2373, 0.3945, 0.8676], ["O", 0.0256, 0.0928, 0.4782], ["Zn", 0.8716, 0.7036, 0.6505], ["Zn", 0.2108, 0.6916, 0.5564], ["O", 0.6787, 0.9824, 0.5109], ["Zn", 0.1695, 0.2504, 0.7647], ["O", 0.2166, 0.537, 0.848], ["O", 0.4591, 0.5169, 0.5644], ["Zn", 0.4309, 0.8284, 0.2973], ["O", 0.2367, 0.3001, 0.6497], ["O", 0.3694, 0.1224, 0.2272], ["O", 0.8241, 0.7741, 0.489], ["O", 0.4547, 0.7185, 0.7727], ["Zn", 0.0494, 0.2614, 0.4455], ["O", 0.7768, 0.8206, 0.8239], ["Zn", 0.2055, 0.8287, 0.4722], ["O", 0.7853, 0.5235, 0.5616], ["O", 0.6559, 0.5695, 0.3824], ["O", 0.7638, 0.265, 0.6316], ["O", 0.3744, 0.4365, 0.2416], ["La", 0.5517, 0.338, 0.3935], ["O", 0.3268, 0.3323, 0.812], ["O", 0.848, 0.666, 0.9068], ["O", 0.3104, 0.1838, 0.4062], ["O", 0.66, 0.9484, 0.6215], ["O", 0.8781, 0.418, 0.8523], ["O", 0.4787, 0.2726, 0.7311], ["O", 0.0204, 0.9371, 0.3847], ["Zn", 0.3702, 0.5536, 0.7278], ["O", 0.8337, 0.5256, 0.4537], ["Zn", 0.1477, 0.6594, 0.6609], ["La", 0.1107, 0.8642, 0.7362], ["Zn", 0.6312, 0.8547, 0.8122], ["Zn", 0.4775, 0.1429, 0.492], ["La", 0.9141, 0.6967, 0.3662], ["Zn", 0.2685, 0.5013, 0.2848], ["Zn", 0.5023, 0.4197, 0.7841], ["Zn", 0.742, 0.1305, 0.7492], ["Zn", 0.3593, 0.2637, 0.2683], ["O", 0.6948, 0.7155, 0.2141], ["O", 0.9153, 0.3095, 0.4684], ["O", 0.7377, 0.9672, 0.7539], ["Zn", 0.8499, 0.5767, 0.8481], ["O", 0.2371, 0.4083, 0.4517], ["O", 0.1926, 0.7007, 0.7322], ["Zn", 0.4738, 0.0066, 0.8411], ["O", 0.2566, 0.6688, 0.2908], ["O", 0.1585, 0.7916, 0.4048], ["La", 0.0369, 0.5953, 0.2621], ["Zn", 0.7219, 0.332, 0.7998], ["O", 0.7888, 0.531, 0.6905], ["Zn", 0.4, 0.4184, 0.4946], ["O", 0.5075, 0.9779, 0.7093], ["O", 0.6912, 0.2277, 0.2479], ["O", 0.1892, 0.5116, 0.5588], ["Zn", 0.6966, 0.4119, 0.503], ["O", 0.5452, 0.9386, 0.2345], ["Zn", 0.5038, 0.0834, 0.2522], ["Zn", 0.716, 0.3589, 0.2954], ["O", 0.0879, 0.7897, 0.3041], ["Zn", 0.3772, 0.8286, 0.7499], ["Zn", 0.5985, 0.2433, 0.603], ["La", 0.6097, 0.5765, 0.2926], ["O", 0.0246, 0.0009, 0.5887], ["La", 0.2064, 0.9458, 0.59], ["O", 0.043, 0.2299, 0.3729], ["O", 0.8098, 0.7997, 0.3166], ["O", 0.5207, 0.3499, 0.6237], ["O", 0.3518, 0.4468, 0.3396], ["La", 0.8062, 0.9036, 0.5562], ["O", 0.7166, 0.8631, 0.4166], ["O", 0.2879, 0.7884, 0.6166], ["O", 0.5453, 0.5498, 0.7273], ["O", 0.5106, 0.8669, 0.8599], ["Zn", 0.3743, 0.6968, 0.8429], ["Zn", 0.6348, 0.1081, 0.3614], ["Zn", 0.0972, 0.3475, 0.6733], ["Zn", 0.3393, 0.2299, 0.6846], ["O", 0.4247, 0.1022, 0.8886], ["Zn", 0.7387, 0.0975, 0.2615], ["O", 0.5281, 0.3362, 0.3058], ["La", 0.64, 0.7861, 0.6901], ["O", 0.8636, 0.8035, 0.7206], ["O", 0.0877, 0.065, 0.7797], ["Zn", 0.9031, 0.6642, 0.5091], ["Zn", 0.635, 0.545, 0.5843], ["O", 0.3213, 0.7475, 0.4957], ["Zn", 0.6002, 0.0295, 0.5627], ["La", 0.2412, 0.1172, 0.8556], ["O", 0.5689, 0.0923, 0.4356], ["Zn", 0.2307, 0.2646, 0.3631], ["Zn", 0.8698, 0.8345, 0.8809], ["O", 0.749, 0.0446, 0.3315], ["O", 0.0168, 0.5159, 0.3622], ["O", 0.8411, 0.0158, 0.235], ["Zn", 0.6797, 0.8477, 0.3457], ["O", 0.4853, 0.6077, 0.4628], ["O", 0.8509, 0.3264, 0.748], ["Zn", 0.0751, 0.1736, 0.5483], ["Zn", 0.5959, 0.4382, 0.6875], ["O", 0.7333, 0.3045, 0.3669], ["La", 0.9621, 0.032, 0.3161], ["Zn", 0.8854, 0.414, 0.415], ["Zn", 0.4619, 0.9143, 0.6429], ["Zn", 0.216, 0.1235, 0.4699], ["Zn", 0.8514, 0.4043, 0.6822], ["Zn", 0.3784, 0.5462, 0.3988], ["O", 0.0331, 0.4669, 0.6507], ["O", 0.8232, 0.5504, 0.2909], ["Zn", 0.6316, 0.8354, 0.2324], ["O", 0.0571, 0.7699, 0.6526], ["Zn", 0.7968, 0.63, 0.7554], ["La", 0.5145, 0.8547, 0.4448], ["La", 0.9313, 0.3846, 0.5629], ["Zn", 0.3454, 0.5677, 0.6032], ["O", 0.4134, 0.6548, 0.664], ["O", 0.29, 0.0135, 0.4994], ["Zn", 0.6699, 0.6754, 0.4413], ["O", 0.6868, 0.4799, 0.8041], ["O", 0.4635, 0.0521, 0.5946], ["O", 0.5423, 0.7425, 0.2979], ["Zn", 0.3558, 0.3319, 0.5921], ["O", 0.6147, 0.1433, 0.7973], ["O", 0.2094, 0.0457, 0.6736], ["O", 0.1962, 0.1393, 0.3039], ["O", 0.459, 0.0047, 0.3251], ["La", 0.0609, 0.5138, 0.7827], ["O", 0.3737, 0.7102, 0.3873], ["O", 0.085, 0.7477, 0.5327], ["Zn", 0.0189, 0.3574, 0.3366], ["Zn", 0.7387, 0.1571, 0.4747], ["O", 0.9239, 0.1842, 0.5724], ["O", 0.9601, 0.1545, 0.6839], ["O", 0.0365, 0.9726, 0.9032], ["H", 0.7879, 0.7656, 0.2248], ["H", 0.3611, 0.4359, 0.206], ["H", 0.8827, 0.0501, 0.2029], ["H", 0.2801, 0.0453, 0.2235], ["H", 0.9213, 0.6813, 0.9288], ["H", 0.8692, 0.3762, 0.8844], ["H", 0.4747, 0.1238, 0.9196], ["H", 0.0377, 0.0538, 0.9147]]}, "definitions": "The barrier for holes is the channel's valence edge less the insulator's, and that for electrons is the insulator's conduction edge less the channel's. By our own rule, the glass's valence edge passes over one filled level for every 20 anions, which in oxides usually puts it 0.2 to 0.7 eV under the highest, and with nitrogen can put it further. Its conduction edge passes over up to as many empty levels that are spread over fewer than ten atoms.", "run_times": ["r²SCAN and HSE06 on the channel in our DFT code, 2 runs (3 to 12 atoms): 10 to 58 s each on 16 vCPUs (AMD EPYC).", "melt, quench and vibrations of the glass with PET-MAD, 6 runs (126 atoms): 1,980 to 3,028 s each on 4 vCPUs (AMD EPYC).", "r²SCAN relaxation of the glass in our DFT code, 6 runs (126 atoms): 146 to 790 s each on 16 vCPUs (AMD EPYC).", "levels of the glass in our DFT code, once with HSE06 and twice with dielectric-dependent PBE0, 6 runs (126 atoms): 514 to 876 s each on 16 vCPUs (AMD EPYC).", "melt and quench of the film with PET-MAD, 16 runs (159 atoms): 1,170 to 3,720 s each on 4 vCPUs (AMD EPYC, Intel Xeon).", "relaxation of the sheet on the film with PET-MAD and D3, 16 runs (195 atoms): 300 to 738 s each on 4 vCPUs (AMD EPYC, Intel Xeon).", "r²SCAN+rVV10 relaxation of the stack in our DFT code, 16 runs (195 atoms): 84 to 333 s each on 16 vCPUs (AMD EPYC, Intel Xeon)."]}